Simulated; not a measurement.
{"formula": "Tl6SeI4", "space_group": "P4/mnc", "property": "relaxed structure and ground state", "method": {"name": "r²SCAN0", "program": "dft", "in_general": "The crystal is relaxed with density functional theory in a plane-wave PAW code, using r²SCAN0, a hybrid of r²SCAN with a quarter of exact exchange, with spin. DFT starts from a learned potential's guess (PET-MAD or PET-OMat) where that lies near the starting structure, and from the starting structure too where the guess goes far. A few collinear magnetic orders are tried wherever a moment survives, and the relaxation keeps the starting symmetry unless such an order lowers it. All this is at 0 K, for perfectly ordered crystals, without zero-point energy, spin–orbit coupling, a Hubbard U or long-range dispersion forces. Here r²SCAN relaxes each crystal first and searches its magnetic orders. r²SCAN0 then relaxes it again on a coarser k-mesh, and its energy is corrected to the usual mesh by the change that r²SCAN shows between the two. In HSE06, where we tested it, that leaves an error of about 2 meV per atom in an insulator, and up to 20 in a metal. Where both functionals give a crystal no moments and a gap of over 0.15 eV, and r²SCAN shows that the coarser mesh displaces its structure, that is corrected in the same way.", "caveats": ["r²SCAN0 is meant for wide gaps. In our tests, those that it put under 5 eV were 0.8 eV too wide on average.", "Spin–orbit coupling, which is left out, may narrow this gap. In our tests on 202 insulators with thallium, pooled over methods from PBE and r²SCAN to hybrids and G₀W₀, it took 0.15 eV off the gap in the median, and up to 1.0."]}, "structure": {"cell": {"a": 9.328, "c": 9.926}, "sites": [["Tl", "4e", 0, 0, 0.2995], ["Tl", "8h", 0.1028, 0.3121, 0], ["Se", "2a", 0, 0, 0], ["I", "8g", 0.1673, 0.6673, 0.25]], "relaxed_in": "r²SCAN0", "starting_structure": "a measured one from the Crystallography Open Database", "before_relaxation": {"space_group": "P4/mnc", "cell": {"a": 9.178, "c": 9.675}, "sites": [["Tl", "4e", 0, 0, 0.3054], ["Tl", "8h", 0.1095, 0.317, 0], ["Se", "2a", 0, 0, 0], ["I", "8g", 0.163, 0.663, 0.25]]}}, "values": {"volume_Å3_per_atom": 39.26, "density_g_per_cm3": 6.97, "formation_energy_eV_per_atom": -0.75, "band_gap_eV": 2.98, "least_direct_gap_eV": 2.98, "magnetic_order": "none"}, "measured": ["Measured at an unlisted temperature: a = 9.178 Å and c = 9.675 Å (Johnsen et al., Journal of the American Chemical Society, 2011; COD 4106340). The relaxed volume is 6.0% larger. In the measured cell, the relaxed fractional coordinates put every atom within 0.08 Å of its measured place."], "notes_on_the_results": {"notes": ["Relaxed Tl₆SeI₄: space group P4/mnc, 22 atoms in the primitive cell, 39.26 Å³ per atom, 6.97 g/cm³", "Neighbours: Tl1 has 1 Se at 2.97 Å and 4 I at 3.51 Å. Tl2 has 1 Se at 3.07 Å, 6 I (2 at 3.54, 2 at 3.55 and 2 at 4.18 Å) and 1 Tl at 4.00 Å. Se has 6 Tl (2 at 2.97 and 4 at 3.07 Å). I has 8 Tl (6 at 3.51 to 3.55 and 2 at 4.18 Å). The shortest Tl–Tl distance is 3.98 Å.", "Formation energy: −0.750 eV per atom, from hcp Tl (space group P6_3/mmc), trigonal Se (space group P3_121) and solid I₂ (space group Cmce).", "Magnetism: no moments.", "r²SCAN had relaxed the crystal to 39.05 Å³ per atom.", "Band gap (r²SCAN0): 2.98 eV, direct, at Γ. Spin–orbit coupling, which is left out, may narrow this gap. In our tests on 202 insulators with thallium, pooled over methods from PBE and r²SCAN to hybrids and G₀W₀, it took 0.15 eV off the gap in the median, and up to 1.0. On this structure r²SCAN's gap is 1.93 eV, and direct. r²SCAN0 is meant for wide gaps. In our tests, those that it put under 5 eV were 0.8 eV too wide on average."]}, "run_times": {"this_calculation": ["r²SCAN single point, 3 runs (22 atoms): from 11 s (8 k-points) to 53 s (3×3×3 k-mesh, spin-polarised) on 4 vCPUs (AMD EPYC), summing to 88 s.", "r²SCAN relaxation, 2 runs (22 atoms): 10 s (54 k-points, 2 steps) and 13 s (3×3×3 k-mesh, 5 steps) on 16 vCPUs (AMD EPYC).", "r²SCAN0 relaxation (22 atoms, 8 k-points, 4 steps): 1.9 min on 32 vCPUs (AMD EPYC).", "r²SCAN single point with band energies (22 atoms, 3×3×3 k-mesh, bands at 52 k-points): 27 s on 16 vCPUs (AMD EPYC).", "r²SCAN single point with band energies (22 atoms, 3×3×3 k-mesh, bands at 5 k-points): 21 s on 4 vCPUs (AMD EPYC).", "r²SCAN0 single point (22 atoms, 3×3×3 k-mesh): 35 s on 32 vCPUs (AMD EPYC).", "Together these used 1.7 vCPU-hours."]}}